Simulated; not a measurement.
{"formula": "Sr2Ir3PdGe4", "space_group": "P-4m2", "property": "optical response and colour of a metal", "method": {"name": "r²SCAN", "program": "dft", "known_error": "In our tests on 21 metals, its reflectance near 633 nm missed the measured one by 4 percentage points in the median, but by 19 to 28 in copper, TiN and AuAl₂, and in an earlier test by 38 in VN."}, "notes": ["The spectrum is that of independent particles, without local fields or spin–orbit coupling. The free electrons' damping isn't calculated, but taken as 0.1 eV. The transitions between bands are smeared by 0.1 eV, and their lifetimes, which would smooth peaks and dips, are left out.", "A reflectance is a flat surface's at normal incidence, and the colour is that of its mirror reflection in daylight. They and ε are means over polarisations. The film is free-standing and has that mean ε, and the sunlight is AM1.5G. The sphere is far smaller than the wavelength, and a value for a range is a mean over photon energy.", "The lowest plasmon is taken as the first energy at which ε₁ rises through zero with an ε₂ under 2, or under 5 if that zero is sharp. The strongest peak of energy loss can lie far higher. Over 8 eV ε₁ often grazes zero, so the plasmon can be many eV wide, and another zero could have counted. Its energy hasn't been tested against measurement."], "structure": {"cell": {"a": 4.351, "c": 10.056}, "sites": [["Sr", "2g", 0, 0.5, 0.253], ["Ir", "1a", 0, 0, 0], ["Ir", "2g", 0, 0.5, 0.6245], ["Pd", "1b", 0.5, 0.5, 0], ["Ge", "1c", 0.5, 0.5, 0.5], ["Ge", "1d", 0, 0, 0.5], ["Ge", "2g", 0, 0.5, 0.872]], "relaxed_in": "r²SCAN", "starting_structure": "a calculated one from the Alexandria database"}, "values": {"unscreened_plasma_energy_of_free_electrons_eV": 3.73, "least_unscreened_plasma_energy_over_polarisations_eV": 1.91, "polarisation_of_plasmon_and_onset": "across c", "lowest_plasmon_eV": 15.13, "interband_onset_eV": null, "reflectance_percent": {"450 nm": 47, "550 nm": 53, "633 nm": 63, "650 nm": 65}, "permittivity_at_633_nm": {"ε1": -8.7, "ε2": 11}, "interband_ε2": {"0.5 eV": 79, "0.75 eV": 58, "1 eV": 39, "1.25 eV": 35, "1.5 eV": 26, "2 eV": 11, "3 eV": 7.0, "5 eV": 5.7}, "plasmonic_quality_−ε1/ε2_at_633_nm": 0.77, "colour_CIELAB": {"L*": 79, "a*": 4, "b*": 8, "C*": 8}, "sunlight_absorbed_by_an_opaque_piece_percent": 37, "daylight_through_a_10_nm_film_percent": 37, "width_of_hyperbolic_range_eV": 0.0, "absorption_of_a_small_sphere_in_water_um2_per_um3": {"400 to 700 nm": 27, "700 to 1350 nm": 4.6}, "mean_interband_ε2_from_800_to_2500_nm": 45}, "ground_state": {"method": "r²SCAN", "program": "dft", "energy_above_hull_meV_per_atom": 66, "magnetic_order": "none"}, "notes_on_the_results": {"notes": ["The free electrons' plasma energy is 3.73 eV (4.4 across c and 1.9 along c). The plasmon is given for light polarised across c, where the crystal conducts best. That polarisation's ε₁ first rises through zero at 3.04 eV, but with an ε₂ of 7.2 that is too damped to count as a plasmon. The lowest zero that is sharp, or has little loss, is the plasmon at 15.13 eV.", "For light polarised across c, the ε₂ of the transitions between bands is already over 1 at 0.3 eV, the lowest energy that is looked at, so no onset is given. A clear window, in which it stays under 1 just above the plasmon, is looked for only where the plasmon lies under 5 eV.", "At 633 nm, by axis, ε is −6.3 + 11i across c and −14 + 12i along c. Depending on the polarisation, it reflects 59% across c and 73% along c, a contrast of 15 points by the unrounded values.", "The absorption of a small sphere of it in water has no strong, clear peak between 0.5 and 5 eV. The sphere's plasmon needs ε₁ near −3.5 and a small ε₂.", "From 0.3 eV, the lowest energy that is looked at, to 0.85 eV, ε₁ is negative for one polarisation and positive for another, and that is the widest of several such stretches. But to count as hyperbolic it has to be larger in size than ε₂ in both, and no such range is 0.05 eV wide. Within that stretch it comes nearest at 0.56 eV, where ε is −57 + 81i across c and 28 + 82i along c."]}, "run_times": {"this_property": ["r²SCAN single point with independent-particle optics (10 atoms, 294 k-points, 147-point k-mesh for the optics, 163 bands, k·p interpolation between the k-points): 1.9 min on 4 vCPUs (AMD EPYC)."]}}